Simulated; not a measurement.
{"material": "amorphous Al₆₇Hf₁₇Mg₁₆ oxide", "family": "amorphous high-κ oxides", "design": {"base": "Al", "second": "Hf", "second_percent": 17, "third": "Mg", "third_percent": 16, "fourth": null, "fourth_percent": 0, "nitrogen": 0}, "nominal_atomic_percent": {"Al": 26.75, "Hf": 6.79, "Mg": 6.39, "O": 60.08}, "method": "The learned potential PET-MAD-S 1.6 cooled 6 melts of about 98 atoms (starting temperature 3000 to 3600 K) at 66 to 79 K/ps, with its pressure corrected to DFT's, to 45% of their starting temperature, and then to 300 K in a few ps. r²SCAN+rVV10 then relaxed each glass's atoms and volume at 0 K. Springs kept the hot anions from pairing. So fast a quench leaves more disorder than a real glass has, and the composition may really crystallise or unmix. VASP then calculated the cells in r²SCAN+rVV10 at one k-point, without spin. A cell counts as relaxed if no force is over 0.15 eV/Å. A learned potential proposes how the ions follow a strain or a field, and directions in which it slides are pinned. That can leave one cell's modulus a fifth too high. The moduli are Voigt's averages, an upper bound. Neighbours are counted within 1.32 times the cation's usual distance to its three nearest anions, and their means are over the cations. The mean bond length averages each kind of bond's median. The formation energy is from the elements' crystals and molecules, whose runs had their own cutoff and k-meshes, with no correction. The electrons' responses are plain r²SCAN's. The spectrum is of independent electrons on a finer mesh, with the empty bands raised by HSE06's shift. Tauc's line is fitted where α is 30,000 to 200,000 per cm, and no gap is given where it ends well below the cells' lowest transitions. The index is at 633 nm, from ε∞ in a finite field, with that spectrum's dispersion.", "check_against_measurements": {"summary": "Against measurements on dense films and bulk glasses of oxides and oxynitrides, this method's mean error, and its root-mean-square error in a change, were: density 1% low and 5% (45 cases); Young's modulus 18% low and 21% (29 cases); index 1% high and 3% (34 cases); dielectric constant κ 3% low and 37% (76 cases); Tauc gap 13% low and 23% (31 cases, and 1 with no value). Over amorphous materials of all sorts, they were 1% high and 2% for 50 bond lengths, and 1% high and 13% for 53 coordination numbers. No formation energy or thermal conductivity was compared.", "properties": {"density": {"bar": "met", "least_change_taken_as_resolved": "12%"}, "Young's modulus": {"bar": "missed, with an error in a change of 21% (23% among films), against a bar of 11% and 64% for predicting no change", "least_change_taken_as_resolved": "26%"}, "refractive index": {"bar": "missed, with an error in a change of 4.1% among films, against a bar of 3.5% and 19% for predicting no change", "least_change_taken_as_resolved": "7%"}, "dielectric constant κ": {"bar": "missed, with an error in a change of 37% (45% among films), against a bar of 15% and 90% for predicting no change", "least_change_taken_as_resolved": "57%"}, "Tauc gap": {"bar": "missed, with an error in a change of 23%, against a bar of 9% and 39% for predicting no change", "least_change_taken_as_resolved": "26%"}, "mean bond length": {"bar": "missed, with an error in a change of 2.7% among films, against a bar of 2% and 22% for predicting no change", "least_change_taken_as_resolved": "4%"}, "mean coordination number": {"bar": "missed, with an error in a change of 13% (15% among films), against a bar of 10% and 69% for predicting no change", "least_change_taken_as_resolved": "17%"}}}, "density_g_per_cm3": {"mean": 4.596, "standard_error": 0.069, "cells": 6}, "youngs_modulus_gpa": {"mean": 153.798, "standard_error": 5.11, "cells": 6}, "refractive_index": {"mean": 1.778, "standard_error": 0.004, "cells": 4}, "static_dielectric_constant": {"mean": 10.913, "standard_error": 0.354, "cells": 4}, "tauc_gap_ev": {"mean": 5.815, "standard_error": 0.031, "cells": 4}, "mean_coordination": {"mean": 4.907, "standard_error": 0.038, "cells": 6}, "mean_bond_length_angstrom": {"mean": 1.906, "standard_error": 0.004, "cells": 6}, "formation_energy_ev_per_atom": {"mean": -3.289, "standard_error": 0.009, "cells": 6}, "reuss_lower_bound_on_youngs_modulus_gpa": 139.304, "neighbours": {"Al": {"O": {"number": 4.595, "median_distance_angstrom": 1.81}}, "Hf": {"O": {"number": 6.05, "median_distance_angstrom": 2.089}}, "Mg": {"O": {"number": 5.0, "median_distance_angstrom": 2.04}}, "O": {"Al": {"number": 2.045, "median_distance_angstrom": 1.81}, "Hf": {"number": 0.682, "median_distance_angstrom": 2.089}, "Mg": {"number": 0.535, "median_distance_angstrom": 2.04}}}, "spectrum": {"note": "Near and below the gap it includes the defect states that so fast a quench leaves.", "photon_energy_ev": [4.8, 5.3, 5.8, 6.3, 6.8, 7.3, 7.8, 8.3, 8.8], "epsilon_2": [0.0, 0.0, 0.033, 0.164, 0.458, 0.961, 1.675, 2.175, 2.292]}, "notes_on_the_results": {"remarks": ["HSE06's highest filled and lowest empty levels at Γ, which may be a defect's, lie 5.72, 5.50, 5.65, 5.38 eV apart in the cells. It puts the six levels on each side of the gap 1.18 eV further apart, on average, than r²SCAN does.", "Tauc's line is fitted to the cells' mean r²SCAN spectrum of independent electrons, raised by that much, where α is 30,000 to 200,000 cm⁻¹. α first reaches 10,000 cm⁻¹ at 5.95 eV and 100,000 cm⁻¹ at 7.00 eV.", "The cells' own indices are 1.783, 1.768, 1.787, 1.774, and those cells' mean density is 4.671 g/cm³."]}, "run_times": ["melt and quench on the learned potential PET-MAD-S 1.6 (with VASP's single points, to correct its pressure), 6 runs (97 to 103 atoms): 5,726 to 7,707 s each on 4 vCPUs (AMD EPYC).", "r²SCAN+rVV10 relaxation in VASP, 6 runs (97 to 103 atoms): 172 to 342 s each on 16 vCPUs (AMD EPYC, Intel Xeon).", "r²SCAN response to a field in VASP, 4 runs (97 to 103 atoms): 506 to 971 s each on 16 vCPUs (AMD EPYC, Intel Xeon).", "r²SCAN+rVV10 force constants in VASP, 4 runs (97 to 103 atoms): 451 to 520 s each on 16 vCPUs (AMD EPYC, Intel Xeon).", "r²SCAN+rVV10 elastic constants in VASP, 6 runs (97 to 103 atoms): 488 to 909 s each on 16 vCPUs (AMD EPYC, Intel Xeon).", "HSE06 levels in VASP, 4 runs (97 to 103 atoms): 100 to 177 s each on 16 vCPUs (AMD EPYC, Intel Xeon).", "r²SCAN optical spectrum in VASP, 4 runs (97 to 103 atoms): 324 to 539 s each on 16 vCPUs (AMD EPYC, Intel Xeon)."]}